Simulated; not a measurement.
{"fragment": "CoO", "formula": "CoO", "face": "Co(0001)", "about": "Part of a network of reactions for the thermal atomic layer deposition of Co on itself. The slab was cut from the crystal at rev-vdW-DF2's lattice (a = 2.478, c = 4.003 Å), and is 6.0 Å thick, with its lowest 50% of atoms held. It's a magnet in rev-vdW-DF2, with up to 1.7 μB on an atom, and the learned potentials that proposed its structures take no spin. In rev-vdW-DF2's tests of this slab with Cl, CO and an adatom, a finer k-mesh than the energies' moved an energy of adsorption by up to 0.02 eV (1.2%), a wider cell (where the site was the same) by 0.01 eV (0.7%), and more held layers by 0.02 eV (0.9%), where the percentages are of those energies' mean size. r²SCAN+rVV10 makes the clean slab a stronger magnet than rev-vdW-DF2 does (1.80 μB an atom against 1.67), and can stand apart on it: counted from CH₄ and H₂, it puts a C atom 0.67 eV higher, against at most 0.13 on the pure metals without spin.", "method": "Plane-wave PAW DFT. rev-vdW-DF2 made the structures and vibrations, from starts that learned potentials proposed, and r²SCAN+rVV10, optB88-vdW and RPBE are single points on those structures. optB88-vdW is close kin to rev-vdW-DF2, so their agreement shows little, and RPBE has no dispersion, so it binds large fragments too weakly. A star marks what is adsorbed. Each fragment is alone in its cell on a clean face, where a film that grows is crowded and rough. Energies are electronic, with no zero-point energy unless they say so. The slab is Co64, with its lowest 32 atoms held, in a cell of 0.85 nm² by 20 Å, with a dipole correction. Its k-mesh is 2×2 shifted for structures and 3×3 shifted for energies, which are extrapolated from a Gaussian smearing of 0.2 eV. Each energy had a search for lower electronic states. rev-vdW-DF2's also tested for a magnet, and the other methods have spin only where it found one. Free molecules and solids were relaxed in rev-vdW-DF2 too, in cells and meshes of their own, and each method has one cutoff for them and the slab. Atoms count as bonded within 1.22 times the sum of their covalent radii plus 0.1 Å, and hollows of different stacking aren't told apart. Wavenumbers are with the slab held still, so by the reduced mass the stretch of a bond to one of its atoms is too low, by up to about half where that atom is much the lighter.", "search": "The learned potential PET-MAD relaxed 40 starts, which were made by docking it at random sites. It then tried 16 changes to the lowest. Another learned potential relaxed 48 more starts. DFT relaxed 5 of the proposed structures.", "known_errors": ["Against 9 binding energies of H, O and small molecules on Ru, Rh and Ir, derived from measurements, the mean absolute error was 0.33 eV (29% of the mean size) in rev-vdW-DF2, 0.49 (43%) in r²SCAN+rVV10, 0.33 (29%) in optB88-vdW and 0.29 (25%) in RPBE. In rev-vdW-DF2, all of them were too strong. RPBE's error is mostly that of NH₃ and two alkanes, which it binds too weakly or not at all. In rev-vdW-DF2, 7 differences between them of over 0.2 eV (0.61 on average) were 25% off, and 100% had the right sign. So rev-vdW-DF2 missed our pass mark (0.2 eV and 25%, with differences under 50% off and 85% right in sign). Trends between faces are barely tested. No measured case had a halogen, a precursor or a large ligand, or was on Mo or a compound.", "In all 26 whole reactions that were checked against tabulated enthalpies (of metal halides, carbonyls and RuO₄), all four methods put the way from the gaseous precursor to the film too far uphill, by a mean 1.6 to 1.9 eV a molecule (47% to 57% of the mean size). Their spread doesn't show this error, and how it's shared among the steps is unknown.", "A random 75 early fragments were searched again, about three times as hard and from another seed. In rev-vdW-DF2 that found a state over 0.1 eV lower (3% of a mean formation energy) in 6 of them, by at most 0.8 eV. The larger ones among them had had about 50 to 65 starts on PET-MAD, where later ones have 112."], "adsorption_energy_eV": {"reaction": "CoO(g) → CoO*", "unpaired_electrons_in_the_gas": 3, "rev-vdW-DF2": -4.57, "r²SCAN+rVV10": -4.98, "optB88-vdW": -4.5, "RPBE": -3.54, "range": "1.44 eV, 33% of their mean size (0.48 eV without RPBE)", "signs": "agree"}, "formation_energy_eV": {"reaction": "Co(solid) + H2O(g) → CoO* + H2(g)", "rev-vdW-DF2": 0.96, "r²SCAN+rVV10": 0.61, "optB88-vdW": 0.84, "RPBE": 1.32, "range": "0.71 eV, 76% of their mean size (0.35 eV without RPBE)", "signs": "agree"}, "desorption": {"about": "Whole, by detailed balance with an ideal gas, assuming that every collision sticks with no barrier, on 15 sites a nm². It may react sooner. The adsorbate's atoms vibrate harmonically on a rigid slab, with imaginary modes and those under 50 cm⁻¹ raised to that, which understates the entropy of what is loosely bound.", "°C": [200, 300, 400], "rev-vdW-DF2_zero_point_change_on_adsorbing_eV": 0.04, "free_energy_of_adsorption_at_10_Pa_eV": {"rev-vdW-DF2": [-3.28, -3.02, -2.76], "r²SCAN+rVV10": [-3.69, -3.43, -3.17], "optB88-vdW": [-3.2, -2.94, -2.68], "RPBE": [-2.24, -1.98, -1.72]}, "log10_rate_constant_per_s": {"rev-vdW-DF2": [-31.0, -22.6, -16.8], "r²SCAN+rVV10": [-35.3, -26.2, -19.8], "optB88-vdW": [-30.1, -21.9, -16.2], "RPBE": [-19.9, -13.5, -9.0], "range": [15.4, 12.7, 10.8], "range_without_RPBE": [5.2, 4.3, 3.6]}}, "in_rev-vdW-DF2": {"bonded": "Co to 3 Co; O to 3 Co", "bonds_to_the_slab_Å": {"Co1–Co(s)": [2.21, 2.25, 2.47], "O2–Co(s)": [1.92, 1.95, 2.0]}, "own_bonds_Å": {"Co1–O2": 1.96}, "bader_charge_e": -0.65, "bader_charges_e": {"Co1": 0.36, "O2": -1.01}, "work_function_eV": {"clean": 5.21, "with_it": 4.85}, "d_band_centre_of_the_bonded_atoms_when_clean_eV": -1.39, "moment_of_the_cell_μB": {"clean": 106.89, "with_it": 108.97}, "largest_move_of_a_slab_atom_Å": 0.14, "wavenumbers_cm-1": "86 143 221 293 332 412", "poses_and_their_eV_above_it_on_the_structures_mesh": [["Co to 3 Co; O to 3 Co", 0.0], ["Co to 4 Co; O to 3 Co", 0.04]], "structure_Å": "Co1 0.00 0.00 1.71; O2 0.76 1.77 1.34; Co(s) -1.63 -0.93 0.10; Co(s) 0.88 -1.05 -0.03; Co(s) -0.51 1.28 -0.07; Co(s) 2.10 1.15 0.11; Co(s) 0.82 3.35 0.12"}, "run_times": ["a search for a fragment's poses with the learned potential PET-MAD (66 atoms): 103 s on 16 vCPUs (Intel Xeon).", "relaxations with a learned potential, and not DFT (66 atoms): 5 s on one shared H100.", "rev-vdW-DF2 relaxation of a slab, 6 runs (64 to 66 atoms): 82 to 200 s each on 16 vCPUs (AMD EPYC, Intel Xeon).", "rev-vdW-DF2 single point on a slab, with a search for lower electronic states, 4 runs (64 to 66 atoms): 120 to 186 s each on 16 vCPUs (AMD EPYC, Intel Xeon).", "r²SCAN+rVV10 single point on a slab, with a search for lower electronic states, 2 runs (64 to 66 atoms): 273 to 410 s each on 16 vCPUs (AMD EPYC, Intel Xeon).", "optB88-vdW single point on a slab, with a search for lower electronic states, 2 runs (64 to 66 atoms): 120 to 408 s each on 16 vCPUs (AMD EPYC, Intel Xeon).", "RPBE single point on a slab, with a search for lower electronic states, 2 runs (64 to 66 atoms): 133 to 286 s each on 16 vCPUs (AMD EPYC, Intel Xeon).", "rev-vdW-DF2 force constants of an adsorbate by finite differences in the DFT code (66 atoms): 208 s on 16 vCPUs (AMD EPYC)."]}